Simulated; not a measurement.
{"property": "formation energy and charge levels of a defect in a 2D semiconductor or insulator", "host": "monolayer HfS₂ (1T)", "formula": "HfS2", "defect": "Hf on a site of S", "symbol": "Hf_S", "series": ["Atoms on a site of S, in monolayer HfS₂, with what is put in changing", "Monolayers with Hf on the site of an anion, with the host changing"], "method": "Plane-wave PAW DFT in our DFT code, on a free-standing monolayer that repeats only in its plane, with no symmetry and no vibrations. r²SCAN+rVV10 made 81 rough relaxations in a cell of 36 sites at one k-point, from different sites, remade bonds, random moves and net spins, and from the lowest neutral shapes among 120 relaxations in the learned potential PET-MAD and in another. r²SCAN+rVV10 relaxed the lowest few at each charge in the main cell of 108 sites at Γ, and HSE06, which has no dispersion here, relaxed the lowest few of those, and each charge's shape at the next. r²SCAN+rVV10 also tried HSE06's lowest. rev-vdW-DF2 relaxed only r²SCAN+rVV10's lowest, or failing that HSE06's. Each of these three functionals has its own lattice, which is held. Forces were brought under 0.025 eV/Å. The charges from −2 to +2 were tried. The screened hybrid is a single point on HSE06's structure. It is r²SCAN with a share of exact exchange that follows the sheet's calculated screening, from 10% at short range to 100% at long range. Spin–orbit coupling is only in the values that name it, which are single points with any moment along the normal. Each listed charge's lowest state in the main cell was tested by our DFT code's search for lower electronic states. A charged cell is corrected to a lone defect by our own form of the dielectric-slab correction (after Komsa and others, Phys. Rev. X 4, 031044), with r²SCAN+rVV10's static polarisabilities and the far atoms' potentials.", "lab_check_and_known_error": "This kind missed its lab check for levels, sites and ionisation energies, and passed it for the type of doping. The levels were measured by tunnelling in Mo and W dichalcogenides on substrates, while these sheets are free, and are themselves uncertain by 0.1 to 0.35 eV. With spin–orbit shifts added, HSE06's one-electron levels missed 21 measured depths by 0.30 eV on average (14% of the gap, against a mark of 10%), mostly by being shallower, and ordered 87% of clearly different pairs rightly. Its charge transition levels missed 12 by 0.29 eV (15%), the screened hybrid's by 0.27 (14%), and both ordered only 55% rightly. HSE06 had the measured type of doping in 24 of 26 cases, and the site, shape or spin in 10 of 14, some of them measured on thicker crystals, and two hosts' ionisation energies missed by 3% on average. Before doubtful measurements were set aside those were 25 of 29, 10 of 15 and, for three hosts, 6%. No formation energy was checked against a measurement. In r²SCAN+rVV10, and mostly in Mo and W dichalcogenides, a cell about twice as large moved formation energies and levels by 0.02 eV on average (under 1% of the mean energy or gap), though a shallow carrier's can move by 0.2. In that functional VASP repeated 49 formation energies to 0.02 eV on average (0.7% of their mean size), and 99 levels to under 0.01 eV (0.3% of the gap). In 59 cases from across this kind, a search with three times the starts found an HSE06 state that was over 0.1 eV lower (4% of a typical gap) at 10 of 195 charges, by up to 0.85 eV, though at none in a Mo or W dichalcogenide.", "definitions": "A defect counts as named while its guests stay near their sites and no other atom leaves its own by most of a bond. Other defects of the same atoms, such as swaps, weren't searched in full. Charge transition levels are thermodynamic, between the lowest shapes and spins found at each charge, and include the weakly screened energy of charging a sheet in vacuum. Of the band gaps, only the screened hybrid's and G₀W₀'s have that energy too, so a level just beyond another method's edge (a negative depth) can be inside a free sheet's gap. The screened hybrid's depths can be a few tenths of an eV too large, as its gap is mostly wider than G₀W₀'s and lacks spin–orbit coupling. A substrate or a dielectric would narrow the gap, and make donors and acceptors shallower. A carrier spreads over the cell if its mean weight on the outer half of the atoms is over 60% of that on all. A charge that is only such a carrier isn't counted, and a method that doesn't hold a charge has no value for its levels. A defect that is positive at mid-gap acts as a donor, and one that is negative as an acceptor, while a neutral one may still be a deep trap. There two charges are given where a level lies within 0.1 eV, and a neutral defect's spread carrier counts as given up. The screening length is 2π times the in-plane polarisability. One-electron levels are Kohn–Sham eigenvalues above that method's valence band, aligned by the far atoms with no charge correction. They're among the ten bands on either side of the last filled one, less those that spread over the cell. Without spin or spin–orbit coupling each holds two electrons. HSE06's solid reservoirs have r²SCAN+rVV10's cells, which are scaled to its own minimum unless they hold layers, chains or molecules. In a limit that is rich in one of the host's elements, the monolayer sets the other's, and no further compound is considered. A method in which the monolayer is unstable against its elements has no such limits. Heights count from the bent sheet, and nearest atoms are in Å from the defect's middle, with z along the normal. Moments are Hirshfeld's. A small v is a vacancy.", "notes": ["Hf_S(0) has another spin within 0.05 eV in HSE06, so its spin is undecided.", "The charge +3 wasn't tried, and may be stable too.", "In HSE06 the charge -1 is stable over less than 0.15 eV, which is within the method's error.", "In the screened hybrid the charge -2 is stable over less than 0.15 eV, which is within the method's error."], "host_values": {"lattice_constants_Å": {"HSE06": [3.649], "r²SCAN+rVV10": [3.633], "rev-vdW-DF2": [3.629]}, "bonds_in_HSE06_Å": {"Hf–S": [2.55]}, "band_gap_eV": {"HSE06": 2.18, "screened hybrid": 3.05, "r²SCAN+rVV10": 1.63, "rev-vdW-DF2": 1.22, "r²SCAN+rVV10 with spin–orbit coupling": 1.56, "G₀W₀ from r²SCAN, on HSE06's structure": 3.04}, "valence_band_from_the_vacuum_eV": {"HSE06": -7.06, "screened hybrid": -7.5, "r²SCAN+rVV10": -6.71, "rev-vdW-DF2": -6.52, "r²SCAN+rVV10 with spin–orbit coupling": -6.64}, "static_screening_length_in_r²SCAN+rVV10_Å": 101.8, "carriers_trapped_by_the_perfect_sheet": {"about": "In the same cells and methods, the sheet with no defect was searched for a pair of holes or of electrons that traps itself, from joined atoms and broken bonds, and in HSE06 for a single carrier, from a few distortions. A positive depth means that they are lower trapped than in the band, and a negative one that the state is metastable. No barrier to trapping was calculated, and none of this was checked against a measurement.", "states": [{"carriers": "two holes", "structure_in_HSE06": "Of the host's atoms, these have drawn together: S–S from 3.65 to 2.09 Å. Of the host's atoms, these have drawn apart: Hf–S from 2.55 to 3.66 Å (×2). The sheet bends by 0.2 Å across the cell.", "transition": "(+2/0)", "above_the_valence_band_eV": {"HSE06": -0.27, "screened hybrid": 0.06, "r²SCAN+rVV10": -0.7}}]}, "formation_energy_eV_per_formula_unit": {"HSE06": -5.32, "r²SCAN+rVV10": -5.21, "rev-vdW-DF2": -4.72}}, "formation_energy_when_neutral_eV": {"from hcp Hf and α-S": {"HSE06": 5.58, "r²SCAN+rVV10": 5.59, "rev-vdW-DF2": 4.86}, "Hf-rich": {"HSE06": 2.92, "r²SCAN+rVV10": 2.98, "rev-vdW-DF2": 2.51}, "S-rich": {"HSE06": 10.9, "r²SCAN+rVV10": 10.8, "rev-vdW-DF2": 9.58}}, "charge_with_the_Fermi_level_at_mid_gap": {"HSE06": "+2", "screened hybrid": "+2", "r²SCAN+rVV10": "+2 or +1", "rev-vdW-DF2": "+1"}, "charges_stable_within_the_gap": {"HSE06": [2, 1, 0, -1], "screened hybrid": [2, 1, 0, -1, -2]}, "charge_transition_levels": [{"transition": "(+2/+1)", "from_the_vacuum_eV": {"HSE06": -5.81, "screened hybrid": -5.83, "r²SCAN+rVV10": -5.89, "rev-vdW-DF2": -6.11, "r²SCAN+rVV10 with spin–orbit coupling": -5.89}, "above_the_valence_band_eV": {"HSE06": 1.24, "screened hybrid": 1.66, "r²SCAN+rVV10": 0.82, "rev-vdW-DF2": 0.41, "r²SCAN+rVV10 with spin–orbit coupling": 0.75}, "below_the_conduction_band_eV": {"HSE06": 0.94, "screened hybrid": 1.39, "r²SCAN+rVV10": 0.81, "rev-vdW-DF2": 0.82, "r²SCAN+rVV10 with spin–orbit coupling": 0.81}}, {"transition": "(+1/0)", "from_the_vacuum_eV": {"HSE06": -5.4, "screened hybrid": -5.39, "r²SCAN+rVV10": -5.46, "rev-vdW-DF2": -5.7, "r²SCAN+rVV10 with spin–orbit coupling": -5.46}, "above_the_valence_band_eV": {"HSE06": 1.65, "screened hybrid": 2.1, "r²SCAN+rVV10": 1.24, "rev-vdW-DF2": 0.82, "r²SCAN+rVV10 with spin–orbit coupling": 1.18}, "below_the_conduction_band_eV": {"HSE06": 0.53, "screened hybrid": 0.95, "r²SCAN+rVV10": 0.38, "rev-vdW-DF2": 0.4, "r²SCAN+rVV10 with spin–orbit coupling": 0.38}}, {"transition": "(0/-1)", "from_the_vacuum_eV": {"HSE06": -4.93, "screened hybrid": -4.94, "r²SCAN+rVV10": -5.01, "rev-vdW-DF2": -5.16, "r²SCAN+rVV10 with spin–orbit coupling": -5.0}, "above_the_valence_band_eV": {"HSE06": 2.12, "screened hybrid": 2.55, "r²SCAN+rVV10": 1.7, "rev-vdW-DF2": 1.36, "r²SCAN+rVV10 with spin–orbit coupling": 1.64}, "below_the_conduction_band_eV": {"HSE06": 0.06, "screened hybrid": 0.5, "r²SCAN+rVV10": -0.08, "rev-vdW-DF2": -0.13, "r²SCAN+rVV10 with spin–orbit coupling": -0.08}}, {"transition": "(-1/-2)", "from_the_vacuum_eV": {"HSE06": -4.47, "screened hybrid": -4.46, "r²SCAN+rVV10": -4.56, "rev-vdW-DF2": -4.75, "r²SCAN+rVV10 with spin–orbit coupling": -4.55}, "above_the_valence_band_eV": {"HSE06": 2.59, "screened hybrid": 3.03, "r²SCAN+rVV10": 2.15, "rev-vdW-DF2": 1.77, "r²SCAN+rVV10 with spin–orbit coupling": 2.09}, "below_the_conduction_band_eV": {"HSE06": -0.41, "screened hybrid": 0.02, "r²SCAN+rVV10": -0.53, "rev-vdW-DF2": -0.55, "r²SCAN+rVV10 with spin–orbit coupling": -0.53}}], "agreement_of_the_methods": "HSE06, r²SCAN+rVV10 and rev-vdW-DF2 agree on the sign of the formation energy from the elements, and span 0.73 eV, or 13% of the largest. HSE06, screened hybrid, r²SCAN+rVV10 and rev-vdW-DF2 disagree on its charge at mid-gap, though a level lies close to there. From the vacuum, the 4 functionals' (+2/+1) levels span 0.30 eV, or 14% of HSE06's gap. From the vacuum, the 4 functionals' (+1/0) levels span 0.31 eV, or 14% of HSE06's gap. From the vacuum, the 4 functionals' (0/-1) levels span 0.23 eV, or 11% of HSE06's gap. From the vacuum, the 4 functionals' (-1/-2) levels span 0.29 eV, or 13% of HSE06's gap.", "states": [{"charge": 2, "method": "HSE06", "net_spin_μB": 2, "structure": "One Hf lies 0.62 Å outwards and 1.29 Å sideways from a site of S, with 2 S at 2.47 Å and 4 Hf at 3.04 (×2), 3.69 and 4.06 Å. The sheet bends by 0.4 Å across the cell.", "largest_moments_μB": ["Hf 1.02", "Hf 0.20", "Hf 0.20", "Hf 0.10", "S 0.06", "S 0.06"], "Bader_charges_e": ["Hf +0.94"], "one_electron_levels_in_the_gap_eV": {"HSE06": ["0.01: up, filled, 53% on S, 47% on Hf", "0.74: up, filled, 70% on Hf, 30% on S", "1.16: up, filled, 69% on Hf, 31% on S", "0.52: down, filled, 68% on Hf, 32% on S", "2.07: down, empty, 65% on Hf, 35% on S"], "r²SCAN+rVV10 with spin–orbit coupling": ["0.30: filled", "0.52: filled", "0.89: filled", "1.46 (×2): empty"]}, "charge_correction_eV": 2.13, "nearest_atoms": ["Hf 0.56 -0.32 1.68", "S 2.88 0.29 1.10", "S 1.19 -2.64 1.10", "Hf -2.48 1.43 -0.38", "Hf -0.56 -1.79 -0.73", "Hf 1.27 1.38 -0.73", "S 1.20 3.23 1.07", "S -2.20 -2.66 1.07", "S -4.06 0.32 1.22", "S -2.30 3.36 1.22", "Hf 3.15 -1.82 -0.46", "S 1.37 -0.79 -2.03", "S -2.47 -0.67 -1.82", "S -0.66 2.47 -1.82"], "next_states_found": [{"higher_by_eV": {"HSE06": 0.06}, "net_spin_μB": 0, "structure": "One Hf lies 0.64 Å outwards and 1.38 Å sideways from a site of S, with 2 S at 2.45 Å and 3 Hf at 3.05 (×2) and 3.63 Å. From it, that site's other neighbours are 1 Hf at 4.25 Å. The sheet bends by 0.4 Å across the cell."}, {"higher_by_eV": {"HSE06": 0.07}, "net_spin_μB": 0, "structure": "One Hf lies 0.14 Å outwards and 1.34 Å sideways from a site of S, with 3 S at 2.46 (×2) and 2.73 Å and 4 Hf at 2.98 (×2), 3.39 and 3.84 Å. The sheet bends by 0.3 Å across the cell."}]}, {"charge": 1, "method": "HSE06", "net_spin_μB": 1, "structure": "One Hf lies 0.57 Å outwards and 1.27 Å sideways from a site of S, with 2 S at 2.48 Å and 4 Hf at 2.98 (×2), 3.66 and 3.99 Å. The sheet bends by 0.4 Å across the cell.", "largest_moments_μB": ["Hf 0.46", "Hf 0.11", "Hf 0.08", "Hf 0.08"], "Bader_charges_e": ["Hf +0.88"], "one_electron_levels_in_the_gap_eV": {"HSE06": ["0.25: up, filled, 63% on Hf, 37% on S", "1.32 (×2): up, filled, 72% on Hf, 28% on S", "0.52: down, filled, 68% on Hf, 32% on S", "1.46: down, filled, 74% on Hf, 26% on S", "2.10: down, empty, 59% on Hf, 41% on S"], "r²SCAN+rVV10 with spin–orbit coupling": ["0.09: filled", "0.32: filled", "0.99: filled", "1.06: filled", "1.14: filled", "1.47: empty"]}, "charge_correction_eV": 0.59, "nearest_atoms": ["Hf 0.55 -0.32 1.63", "S 2.90 0.28 1.09", "S 1.21 -2.65 1.09", "Hf -2.45 1.41 -0.36", "Hf -0.53 -1.79 -0.72", "Hf 1.29 1.35 -0.73", "S 1.22 3.25 1.07", "S -2.21 -2.69 1.08", "S -2.29 3.35 1.23", "S -4.05 0.31 1.23", "Hf 3.15 -1.82 -0.47", "S 1.38 -0.80 -2.06", "S -2.47 -0.68 -1.81", "S -0.65 2.47 -1.81"], "next_states_found": [{"higher_by_eV": {"HSE06": 0.07}, "net_spin_μB": 1, "structure": "One Hf lies 0.66 Å beyond the sheet's outer plane of atoms, bridging two atoms, with 2 S at 2.45 Å and 3 Hf at 2.95 (×2) and 3.50 Å. A site of S is empty, and around it Hf–Hf is 3.45, 3.73 and 3.75 Å, against 3.65 Å in the perfect sheet. The sheet bends by 0.3 Å across the cell."}, {"higher_by_eV": {"HSE06": 0.07}, "net_spin_μB": 3, "structure": "One Hf lies 0.63 Å outwards and 1.39 Å sideways from a site of S, with 2 S at 2.48 Å and 4 Hf at 3.00 (×2), 3.49 and 4.14 Å. The sheet bends by 0.3 Å across the cell."}]}, {"charge": 0, "method": "HSE06", "net_spin_μB": 0, "structure": "One Hf lies 0.62 Å beyond the sheet's outer plane of atoms, bridging two atoms, with 2 S at 2.46 Å and 4 Hf at 2.92 (×2), 3.46 and 4.15 Å. A site of S is empty, and around it Hf–Hf is 3.44 and 3.74 (×2) Å, against 3.65 Å in the perfect sheet. The sheet bends by 0.3 Å across the cell.", "largest_moments_μB": ["Hf 0.09", "Hf -0.09"], "Bader_charges_e": ["Hf +0.79"], "one_electron_levels_in_the_gap_eV": {"HSE06": ["0.32: up, filled, 67% on Hf, 33% on S", "1.35: up, filled, 73% on Hf, 27% on S", "1.41: up, filled, 66% on Hf, 34% on S", "2.12: up, empty, 59% on Hf, 41% on S", "0.32: down, filled, 67% on Hf, 33% on S", "1.35: down, filled, 73% on Hf, 27% on S", "1.41: down, filled, 66% on Hf, 34% on S", "2.12: down, empty, 59% on Hf, 41% on S"], "r²SCAN+rVV10 with spin–orbit coupling": ["0.17 (×2): filled", "1.09 (×2): filled", "1.13 (×2): filled", "1.51 (×2): empty"]}, "nearest_atoms": ["Hf 0.61 -0.35 1.75", "S 1.15 -2.69 1.22", "S 2.90 0.35 1.22", "Hf -2.51 1.45 -0.33", "Hf -0.50 -1.70 -0.59", "Hf 1.22 1.28 -0.59", "Hf 2.97 -1.71 -0.38", "S 1.18 3.31 1.15", "S -2.28 -2.68 1.15", "S -2.36 3.39 1.27", "S -4.12 0.35 1.27", "S -0.68 2.48 -1.73", "S -2.48 -0.65 -1.73", "S 1.32 -0.76 -2.10"], "next_states_found": [{"higher_by_eV": {"HSE06": 0.04}, "net_spin_μB": 2, "structure": "One Hf lies 0.64 Å beyond the sheet's outer plane of atoms, bridging two atoms, with 2 S at 2.48 Å and 4 Hf at 2.92 (×2), 3.38 and 4.16 Å. A site of S is empty, and around it Hf–Hf is 3.44 and 3.70 (×2) Å, against 3.65 Å in the perfect sheet. The sheet bends by 0.3 Å across the cell."}, {"higher_by_eV": {"HSE06": 0.05}, "net_spin_μB": 0, "structure": "One Hf lies 0.09 Å outwards and 1.38 Å sideways from a site of S, with 3 S at 2.47 (×2) and 2.66 Å and 4 Hf at 2.94 (×2), 3.16 and 3.70 Å. The sheet bends by 0.2 Å across the cell."}]}, {"charge": -1, "method": "HSE06", "net_spin_μB": 1, "structure": "One Hf lies 0.65 Å beyond the sheet's outer plane of atoms, bridging two atoms, with 2 S at 2.45 Å and 4 Hf at 2.92 (×2), 3.35 and 4.19 Å. A site of S is empty, and around it Hf–Hf is 3.43 and 3.72 (×2) Å, against 3.65 Å in the perfect sheet. The sheet bends by 0.3 Å across the cell.", "largest_moments_μB": ["Hf 0.23", "Hf 0.11", "Hf 0.08", "Hf 0.07", "Hf 0.07", "Hf 0.07", "Hf 0.06"], "Bader_charges_e": ["Hf +0.74"], "one_electron_levels_in_the_gap_eV": {"HSE06": ["0.34: up, filled, 68% on Hf, 32% on S", "1.30: up, filled, 65% on Hf, 35% on S", "1.38: up, filled, 75% on Hf, 25% on S", "1.65: up, filled, 62% on Hf, 38% on S", "0.44: down, filled, 70% on Hf, 30% on S", "1.44: down, filled, 65% on Hf, 35% on S", "1.54: down, filled, 74% on Hf, 26% on S", "2.13: down, empty, 59% on Hf, 41% on S"], "r²SCAN+rVV10 with spin–orbit coupling": ["0.16: filled", "0.25: filled", "1.03: filled", "1.07: filled", "1.15: filled", "1.20: filled", "1.33: filled"]}, "charge_correction_eV": 0.34, "nearest_atoms": ["Hf 0.64 -0.37 1.82", "S 2.89 0.41 1.27", "S 1.10 -2.71 1.27", "Hf -2.50 1.45 -0.28", "Hf -0.51 -1.68 -0.52", "Hf 1.20 1.29 -0.52", "Hf 2.92 -1.69 -0.25", "S 1.16 3.34 1.19", "S -2.32 -2.67 1.19", "S -2.39 3.41 1.30", "S -4.15 0.37 1.30", "S -2.52 -0.65 -1.69", "S -0.70 2.50 -1.69", "S 1.30 -0.75 -2.02"], "next_states_found": [{"higher_by_eV": {"HSE06": 0.24}, "net_spin_μB": 3, "structure": "One Hf lies 0.58 Å outwards and 1.30 Å sideways from a site of S, with 2 S at 2.51 Å and 4 Hf at 2.89 (×2), 3.45 and 3.85 Å. The sheet bends by 0.3 Å across the cell."}]}, {"charge": -2, "method": "HSE06", "net_spin_μB": 0, "structure": "One Hf lies 0.66 Å beyond the sheet's outer plane of atoms, bridging two atoms, with 2 S at 2.44 Å and 4 Hf at 2.90 (×2), 3.29 and 4.19 Å. A site of S is empty, and around it Hf–Hf is 3.39 and 3.66 (×2) Å, against 3.65 Å in the perfect sheet. The sheet bends by 0.2 Å across the cell.", "Bader_charges_e": ["Hf +0.70"], "one_electron_levels_in_the_gap_eV": {"HSE06": ["0.44: filled, 70% on Hf, 30% on S", "1.36: filled, 66% on Hf, 34% on S", "1.53: filled, 75% on Hf, 25% on S", "1.75: filled, 63% on Hf, 37% on S"], "r²SCAN+rVV10 with spin–orbit coupling": ["0.22 (×2): filled", "1.06 (×2): filled", "1.17 (×2): filled", "1.39 (×2): filled"]}, "charge_correction_eV": 1.66, "nearest_atoms": ["Hf 0.66 -0.38 1.86", "S 2.88 0.43 1.29", "S 1.07 -2.71 1.29", "Hf -2.47 1.43 -0.27", "Hf -0.52 -1.66 -0.46", "Hf 1.17 1.28 -0.46", "Hf 2.90 -1.67 -0.18", "S 1.14 3.36 1.22", "S -2.34 -2.66 1.22", "S -2.42 3.42 1.31", "S -4.17 0.38 1.31", "S -2.55 -0.65 -1.68", "S -0.71 2.54 -1.68", "S 1.30 -0.75 -1.97"]}], "lowest_neutral_shapes_of_the_search": [{"method": "r²SCAN+rVV10, roughly, in the small cell", "above_the_lowest_eV": 0.0, "net_spin_μB": 0, "structure": "One Hf lies 0.64 Å outwards and 1.38 Å sideways from a site of S, with 2 S at 2.48 Å and 4 Hf at 2.90 (×2), 3.47 and 4.13 Å."}, {"method": "r²SCAN+rVV10, roughly, in the small cell", "above_the_lowest_eV": 0.03, "net_spin_μB": 0, "structure": "One Hf lies 0.13 Å beyond the sheet's outer plane of atoms, in a hollow, with 3 S at 2.46 (×2) and 2.67 Å and 4 Hf at 2.93 (×2), 3.14 and 3.80 Å. A site of S is empty, and around it Hf–Hf is 3.73 (×2) and 4.34 Å, against 3.63 Å in the perfect sheet."}], "run_times": ["r²SCAN+rVV10 single point in our DFT code (36 atoms): 14 s on 4 vCPUs (AMD EPYC).", "r²SCAN+rVV10 rough relaxations of the search, up to eight in turn, in our DFT code, 18 runs (36 atoms): 66 to 1,536 s each on 4 vCPUs (AMD EPYC, Intel Xeon).", "relaxations with a learned potential, and not DFT (36 atoms): 6 s on one shared H100.", "relaxations with the learned potential PET-MAD, and not DFT (36 atoms): 71 s on 16 vCPUs (Intel Xeon).", "r²SCAN+rVV10 single point in our DFT code, 7 runs (108 atoms): 31 to 214 s each on 16 vCPUs (AMD EPYC).", "r²SCAN+rVV10 relaxation in our DFT code, 17 runs (108 atoms): 63 to 340 s each on 16 vCPUs (AMD EPYC).", "HSE06 single point in our DFT code (108 atoms): 17 s on one H200.", "HSE06 relaxation in our DFT code, 4 runs (108 atoms): 22 to 28 s each on one H100.", "HSE06 relaxation in our DFT code, 15 runs (108 atoms): 14 to 39 s each on one H200.", "HSE06 search for a lower electronic state in our DFT code, 4 runs (108 atoms): 44 to 146 s each on one H200.", "HSE06 search for a lower electronic state in our DFT code, in which at least one calculation stopped for want of memory (108 atoms): 4,567 s on 16 vCPUs (Intel Xeon).", "HSE06 search for a lower electronic state in our DFT code (108 atoms): 2,705 s on 60 vCPUs (Intel Xeon).", "r²SCAN+rVV10 search for a lower electronic state in our DFT code, 6 runs (108 atoms): 399 to 4,007 s each on 16 vCPUs (AMD EPYC, Intel Xeon).", "screened hybrid single point in our DFT code (108 atoms): 38 s on one H200.", "screened hybrid single point with a search for a lower electronic state in our DFT code, 3 runs (108 atoms): 129 to 160 s each on one H100.", "rev-vdW-DF2 single point in our DFT code (108 atoms): 30 s on 16 vCPUs (AMD EPYC).", "rev-vdW-DF2 relaxation with a search for a lower electronic state in our DFT code, 5 runs (108 atoms): 80 to 292 s each on 16 vCPUs (AMD EPYC).", "r²SCAN+rVV10 spin–orbit single point in our DFT code (108 atoms): 22 s on one H100.", "r²SCAN+rVV10 spin–orbit single point with a search for a lower electronic state in our DFT code, 2 runs (108 atoms): 49 to 57 s each on one H200.", "screened hybrid single point with a search for a lower electronic state in our DFT code, 2 runs (108 atoms): 52 to 163 s each on one H200.", "HSE06 search for a lower electronic state in our DFT code (108 atoms): 6,420 s on 16 vCPUs (Intel Xeon).", "r²SCAN+rVV10 spin–orbit single point with a search for a lower electronic state in our DFT code, 3 runs (108 atoms): 19 to 42 s each on one H100.", "HSE06 search for a lower electronic state in our DFT code (108 atoms): 47 s on one H100."]}